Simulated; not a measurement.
{"formula": "Sc5MgPt6", "space_group": "Immm", "property": "optical response and colour of a metal", "method": {"name": "r²SCAN", "program": "dft", "known_error": "In our tests on 21 metals, its reflectance near 633 nm missed the measured one by 4 percentage points in the median, but by 19 to 28 in copper, TiN and AuAl₂, and in an earlier test by 38 in VN."}, "notes": ["The spectrum is that of independent particles, without local fields or spin–orbit coupling. The free electrons' damping isn't calculated, but taken as 0.1 eV. The transitions between bands are smeared by 0.1 eV, and their lifetimes, which would smooth peaks and dips, are left out.", "A reflectance is a flat surface's at normal incidence, and the colour is that of its mirror reflection in daylight. They and ε are means over polarisations. The film is free-standing and has that mean ε, and the sunlight is AM1.5G. The sphere is far smaller than the wavelength, and a value for a range is a mean over photon energy. The dip is the lowest clear local minimum from 390 to 750 nm, and its place is only rough.", "The lowest plasmon is taken as the first energy at which ε₁ rises through zero with an ε₂ under 2, or under 5 if that zero is sharp. The strongest peak of energy loss can lie far higher. Over 8 eV ε₁ often grazes zero, so the plasmon can be many eV wide, and another zero could have counted. Its energy hasn't been tested against measurement."], "values": {"unscreened_plasma_energy_of_free_electrons_eV": 5.95, "least_unscreened_plasma_energy_over_polarisations_eV": 5.53, "polarisation_of_plasmon_and_onset": "along b", "lowest_plasmon_eV": 11.95, "interband_onset_eV": null, "reflectance_percent": {"450 nm": 25, "550 nm": 56, "633 nm": 68, "650 nm": 70}, "permittivity_at_633_nm": {"ε1": -8.1, "ε2": 6.4}, "dip_in_reflectance": {"wavelength_nm": 410, "reflectance_percent": 21}, "interband_ε2": {"0.5 eV": 70, "0.75 eV": 26, "1 eV": 13, "1.25 eV": 7.7, "1.5 eV": 6.1, "2 eV": 5.8, "3 eV": 4.1, "5 eV": 16}, "plasmonic_quality_−ε1/ε2_at_633_nm": 1.3, "colour_CIELAB": {"L*": 80, "a*": 0, "b*": 35, "C*": 35}, "sunlight_absorbed_by_an_opaque_piece_percent": 31, "daylight_through_a_10_nm_film_percent": 55, "width_of_hyperbolic_range_eV": 0.0, "absorption_of_a_small_sphere_in_water_um2_per_um3": {"400 to 700 nm": 35, "700 to 1350 nm": 3.7}, "mean_interband_ε2_from_800_to_2500_nm": 19}, "structure": {"cell": {"a": 4.627, "b": 6.506, "c": 13.881}, "sites": [["Sc", "2a", 0, 0, 0], ["Sc", "4i", 0, 0, 0.3385], ["Sc", "4j", 0.5, 0, 0.1671], ["Mg", "2d", 0.5, 0, 0.5], ["Pt", "4h", 0, 0.2579, 0.5], ["Pt", "8l", 0, 0.2465, 0.1701]], "relaxed_in": "r²SCAN", "starting_structure": "a calculated one from the Alexandria database"}, "ground_state": {"method": "r²SCAN", "program": "dft", "energy_above_hull_meV_per_atom": 7, "magnetic_order": "none"}, "notes_on_the_results": {"notes": ["The free electrons' plasma energy is 5.95 eV (5.7 along a, 6.6 along b and 5.5 along c). The plasmon is given for light polarised along b, where the crystal conducts best. That polarisation's ε₁ first rises through zero at 2.68 eV, but with an ε₂ of 4.3 that is too damped to count as a plasmon. With such a loss a zero counts only if its width is under a fifth of its energy, and this one's width is 0.96 eV. The lowest zero that is sharp, or has little loss, is the plasmon at 11.95 eV.", "Up to 8 eV, the mean ε₂ of the transitions between bands has a local peak of 17 at 4.8 eV. For light polarised along b, the ε₂ of the transitions between bands is already over 1 at 0.3 eV, the lowest energy that is looked at, so no onset is given. A clear window, in which it stays under 1 just above the plasmon, is looked for only where the plasmon lies under 5 eV.", "Between 0.5 and 5 eV, a small sphere of it in water absorbs with its most prominent peak at 2.43 eV, where its cross-section for each volume is 54 μm² per μm³ and ε is −2.3 + 4.2i for the polarisation that absorbs most. The sphere's plasmon needs ε₁ near −3.5 and a small ε₂.", "From 2.65 eV to 2.71 eV, ε₁ is negative for one polarisation and positive for another. But to count as hyperbolic it has to be larger in size than ε₂ in both, and no such range is 0.05 eV wide. Within that stretch it comes nearest at 2.69 eV, where ε is 0.40 + 4.0i along a, 0.12 + 4.3i along b and −0.33 + 3.9i along c."]}, "run_times": {"this_property": ["r²SCAN single point with independent-particle optics (12 atoms, 320 k-points, 160-point k-mesh for the optics, 207 bands, k·p interpolation between the k-points): 2.2 min on 4 vCPUs (AMD EPYC)."]}}